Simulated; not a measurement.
{"formula": "CaB5O8(OH)·H2O", "space_group": "P2_1/c", "property": "effective masses", "method": {"name": "r²SCAN+rVV10 without spin–orbit coupling or phonons, as the bare bands' conductivity masses, averaged over each edge's carriers at 300 K", "program": "The DFT code and BoltzTraP2 26.3.1", "known_error": "We have no test on bands as narrow as its holes', whose masses depend strongly on the functional, and whose real carriers often hop as small polarons, while in our tests the electrons' masses of 12 semiconductors were 8% off HSE06's."}, "notes": ["A carrier's mass is the harmonic mean over directions.", "The distance to the next band is the least at one k-point, among the states within 0.1 eV of the edge.", "A density-of-states mass gives the effective density of states at 300 K, and can lie under the conductivity mass where a band isn't parabolic.", "Coordinates of k are in the reciprocal axes of the conventional cell.", "The remaining notes are on the crystal's structure and ground state.", "The gap in r²SCAN+rVV10 is typically 20 to 30% too narrow, by our tests."], "values": {"electron_mass_mₑ": 0.74, "electron_masses_by_direction_mₑ": {"at 2° from c": 0.64, "at 2° from the normal to the bc plane": 0.72, "along b": 0.9}, "electron_mass_within_layers_mₑ": 0.68, "electron_density_of_states_mass_mₑ": 0.73, "effective_density_of_conduction_states_at_300_K_per_cm3": 1.6e+19, "conduction_bottom_at": "Γ", "distance_to_the_next_conduction_band_eV": 0.02, "hole_mass_mₑ": 6.7, "hole_masses_by_direction_mₑ": {"at 17° from c": 4.5, "along b": 6.6, "at 17° from the normal to the bc plane": 13}, "hole_mass_within_layers_mₑ": 6.7, "hole_density_of_states_mass_mₑ": 5.9, "effective_density_of_valence_states_at_300_K_per_cm3": 3.6e+20, "valence_top_at": "zone-boundary point k = (0.5, 0, 0)", "distance_to_the_next_valence_band_eV": 0.0}, "structure": {"cell": {"a": 6.511, "b": 19.355, "c": 6.513, "beta": 119.4}, "sites": [["Ca", "4e", 0.1813, 0.1933, 0.0414], ["H", "4e", 0.1213, 0.0391, -0.0542], ["H", "4e", 0.1764, 0.5426, 0.093], ["H", "4e", 0.374, 0.0519, 0.1571], ["B", "4e", 0.0872, 0.155, 0.551], ["B", "4e", 0.2222, 0.6841, 0.3487], ["B", "4e", 0.3229, 0.6716, 0.0417], ["B", "4e", 0.3239, 0.0491, 0.6478], ["B", "4e", 0.4866, 0.6599, 0.7685], ["O", "4e", 0.0099, 0.1912, 0.3204], ["O", "4e", 0.0921, 0.6659, 0.8764], ["O", "4e", 0.1082, 0.0813, 0.5249], ["O", "4e", 0.2149, 0.0718, 0.0677], ["O", "4e", 0.2724, 0.6905, 0.5745], ["O", "4e", 0.3, 0.1884, 0.7257], ["O", "4e", 0.3337, 0.5217, 0.1632], ["O", "4e", 0.3902, 0.6721, 0.282], ["O", "4e", 0.4733, 0.5855, 0.7393], ["O", "4e", 0.5023, 0.6781, 0.9968]], "relaxed_in": "r²SCAN+rVV10", "starting_structure": "a measured one from the Crystallography Open Database"}, "ground_state": {"method": "r²SCAN+rVV10", "program": "dft", "energy_above_hull_meV_per_atom": 8, "magnetic_order": "none"}, "run_times": {"this_property": ["r²SCAN+rVV10 single point with band energies, 6 runs (76 atoms, 12 k-points): from 29 s (bands at 38 k-points) to 3.4 min (bands at 320 k-points) on 16 vCPUs (AMD EPYC), summing to 9.6 min.", "BoltzTraP2, band interpolation and Boltzmann transport (76 atoms, 10 bands, 551 irreducible k-points): 18 s on 4 vCPUs (AMD EPYC).", "Together these used 2.6 vCPU-hours."]}}